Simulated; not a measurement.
{"formula": "La3Au2Ga4", "space_group": "C2/m", "property": "plasma frequency and Fermi velocity", "method": {"name": "r²SCAN", "program": "The DFT code and BoltzTraP2 26.3.1", "known_error": "In our tests on 28 metals, its plasma frequencies missed the measured ones by 13% in the median and were mostly too high, most of all in the magnets Fe and FeSn, at 1.7 and 2.6 times the measured."}, "notes": ["BoltzTraP2 interpolated the bands from 746 irreducible k-points. The sums over the Fermi surface are at 300 K, without spin–orbit coupling. The plasma frequency is Drude's, unscreened. All electrons are taken to have one mean free path λ, which isn't calculated. Correlations that make electrons heavier are left out."], "structure": {"cell": {"a": 11.247, "b": 4.588, "c": 8.732, "beta": 109.98}, "sites": [["La", "2a", 0, 0, 0], ["La", "4i", 0.3266, 0, 0.3449], ["Au", "4i", 0.3978, 0, 0.7277], ["Ga", "4i", 0.0255, 0, 0.3637], ["Ga", "4i", 0.2575, 0, 0.9223]], "relaxed_in": "r²SCAN", "starting_structure": "a calculated one from the Alexandria database"}, "values": {"plasma_frequency_eV": 2.41, "rms_fermi_velocity_1e5_m_per_s": 3.22, "resistivity_times_mean_free_path_1e-16_ohm_m2": 29.7, "lowest_plasma_frequency_eV": 2.08, "highest_plasma_frequency_eV": 2.92, "resistivity_times_mean_free_path_along_best_axis_1e-16_ohm_m2": 19.8, "resistivity_times_mean_free_path_along_worst_axis_1e-16_ohm_m2": 40.3}, "ground_state": {"method": "r²SCAN", "program": "dft", "energy_above_hull_meV_per_atom": 39, "magnetic_order": "none"}, "notes_on_the_results": {"notes": ["The plasma frequency is 2.92 eV at 5° from the normal to the bc plane, 2.12 at 5° from c and 2.08 along b, with a root mean square of 2.41. On their own k-mesh, these sums have 0.50 states per eV and atom at the Fermi level.", "The resistivity times λ is 19.8 × 10⁻¹⁶ Ω m² at 11° from the normal to the bc plane, 39.4 along b and 40.3 at 11° from c, with a harmonic mean of 29.7."]}, "run_times": {"this_property": ["r²SCAN single point with band energies, 5 runs (9 atoms, 240 k-points): from 9 s (bands at 113 k-points) to 29 s (bands at 746 k-points) on 16 vCPUs (AMD EPYC), summing to 1.8 min.", "BoltzTraP2, band interpolation and Boltzmann transport, 3 runs (9 atoms, 5 bands): from 3 s (113 irreducible k-points) to 5 s (746 irreducible k-points) on 4 vCPUs (AMD EPYC), summing to 12 s.", "Together these used 29 vCPU-minutes."]}}